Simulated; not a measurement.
{"formula": "AgAlS1.5Se0.5", "space_group": "I-42d", "property": "random alloy", "of": {"alloy": "AgAl(S1-xSex)2", "x": 0.25}, "method": {"name": "r²SCAN on a special quasirandom cell of 96 atoms, at 0 K and without the entropy of mixing; the gap is HSE06's without spin–orbit coupling, self-consistent on one k-point, plus what a dense mesh adds in the end members, and with degenerate band edges averaged", "program": "The DFT code, and icet 4.0 for the arrangement", "known_error": "In our tests on 14 alloys of tetrahedral semiconductors, the gap (with spin–orbit coupling, where that was calculated) was on average 0.2 eV narrower than the measured one (mostly at low temperature); outside the nitrides the bowing was on average 0.1 eV off, and usually too small; and six alloys' interaction parameters lay on average 0.03 eV from those fitted to phase diagrams, usually above."}, "notes": ["The gap with spin–orbit coupling is HSE06's, less the 0.02 eV that the coupling takes from the end members' gaps in r²SCAN, in proportion.", "The distances are means over each shared site's 4 nearest atoms.", "The formation energy is relative to fcc Ag, fcc Al, orthorhombic S₈ and trigonal Se."], "values": {"band_gap_eV": 2.85, "band_gap_with_spin_orbit_eV": 2.83, "gap_type": "direct", "valence_top_at": "Γ", "conduction_bottom_at": "Γ", "bowing_at_this_x_eV": 0.52, "end_members_gaps_in_this_structure_eV": {"AgAlS2": 3.16, "AgAlSe2": 2.31}, "mixing_energy_meV_per_atom": 4.1, "interaction_parameter_eV_per_shared_site": 0.044, "formation_energy_eV_per_atom": -0.865, "density_g_per_cm3": 4.19, "volume_Å3_per_atom": 22.01, "volume_above_vegards_law_percent": -0.2, "mean_nearest_neighbour_distances_Å": {"Ag–S": 2.57, "Ag–Se": 2.67, "Al–S": 2.26, "Al–Se": 2.38}}, "structure": {"cell": {"a": 5.796, "c": 10.485}, "sites": [["Ag", "4a", 0, 0, 0], ["Al", "4b", 0, 0, 0.5], [{"S": 0.75, "Se": 0.25}, "8d", 0.2931, 0.25, 0.125]], "relaxed_in": "r²SCAN", "starting_structure": "one between the relaxed AgAlS2 and AgAlSe2, both begun in the structure of AgAlS2, which is a measured one from the Crystallography Open Database"}, "ground_state": {"method": "r²SCAN", "program": "dft", "energy_above_hull_meV_per_atom": 4}, "notes_on_the_results": {"notes": ["The structure is the supercell's average, in AgAlS2's symmetry, and the atoms lie up to 0.23 Å from its sites. A learned potential took the relaxation's first steps, and DFT finished it.", "Another structure of this formula, one from OQMD in space group C2, lies 1 meV per atom below the crystal, which counts as a tie, and has nearly the same volume."]}, "run_times": {"this_property": ["r²SCAN single point, 6 runs (8 atoms): from 5 s (245 k-points) to 20 s (96 k-points) on 4 vCPUs (AMD EPYC), summing to 72 s.", "r²SCAN relaxation, 2 runs (8 atoms, 75 k-points, 4 steps): 5 to 14 s each on 4 vCPUs (AMD EPYC).", "r²SCAN relaxation (96 atoms, 2×2×2 k-mesh, 4 steps): 1.8 min on 16 vCPUs (AMD EPYC).", "r²SCAN single point with band energies, 6 runs (8 atoms): from 5 s (75 k-points, bands at 39 k-points) to 16 s (75 k-points, bands at 49 k-points) on 4 vCPUs (AMD EPYC), summing to 51 s.", "r²SCAN single point with band energies (96 atoms, 1 k-point, bands at 9 k-points): 67 s on 16 vCPUs (AMD EPYC).", "The learned potential PET-MAD, first guess at the structure, which DFT may not use (8 atoms): 10 s on 4 vCPUs (AMD EPYC).", "The learned potential PET-MAD, relaxations of the shaken end members, with the choice of their supercell (96 atoms): 66 s on 4 vCPUs (AMD EPYC).", "HSE06 single point with band energies, 4 runs (8 atoms, bands at 4 k-points): from 19 s to 34 s (both of those: 12 k-points) on 16 vCPUs (AMD EPYC), summing to 1.9 min.", "icet and the learned potential PET-MAD, search for a special quasirandom structure, and its relaxation to start DFT from (96 atoms): 37 s on 4 vCPUs (Intel Xeon).", "r²SCAN+SOC single point with band energies, 2 runs (8 atoms, 12 k-points, bands at 4 k-points): 16 to 26 s each on 4 vCPUs (AMD EPYC).", "HSE06 single point with unfolded bands (96 atoms, 1 k-point, bands at 3 k-points): 36 min on 16 vCPUs (AMD EPYC).", "Together these used 11 vCPU-hours.", "Its runs, timed or not, include those on its pure end members."]}}